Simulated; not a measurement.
{"formula": "Na5Nd4Si4O16F", "space_group": "I-4", "property": "point defect", "of": {"defect": "Zr on Nd's site"}, "method": {"name": "r²SCAN supercell at one k-point, searched from several starting structures in PBEsol, corrected for its size, and set against HSE06's band edges", "program": "VASP 6.6.1, with our DFT code for the band edges and the permittivity, and pydefect 0.10.1 for the correction"}, "notes": ["Charges from +1 to −1 were calculated, in a supercell of 90 atoms whose images lie 11.8 Å apart. There, at one mean-value k-point, away from Γ, VASP relaxed twelve defect structures with PBEsol, and then, with r²SCAN, the best at each charge that the defect held. A relaxation stops, often at its first step in the second functional, once it is predicted to gain under 4 meV more in the first or 8 meV in the second, and that gain is counted. One that runs out of steps may have up to 50 meV left. The size correction (after Kumagai and Oba) uses a static permittivity of 10.3 to 16.3 by axis.", "Aligned by the mean electrostatic potential, HSE06's valence-band top lies 0.79 eV below r²SCAN's, and its conduction-band bottom 0.16 eV above r²SCAN's, whose gap is 5.38 eV with the supercell's settings. The 4f electrons of Nd are held in the core, so any band edge, level or trapping that they would bring is left out. Unless it is said below, a deep level stays put while those edges move, so its depth changes by that edge's shift.", "Each charge's spin was chosen at a k-point that splits degenerate levels, and in PBEsol unless another came close there, so a higher one may be the true one. Only the nearest neighbours are listed, so longer bonds may be left out. HSE06 often makes so wide a gap too narrow, by a few tenths of an eV or, in the widest, by over 2 eV, so levels may lie further from one edge or both than is given, and one just inside the true gap may be missed. The edges' error also passes into the formation energies of charged states, and of those with a shallow or localised carrier.", "The remaining notes are on the crystal's structure and ground state.", "Nd is calculated as trivalent, with its 4f electrons held in the core, so their moment and levels are left out. Its PAW file is pslibrary's, regenerated with an added f projector that was set by agreement with VASP.", "The gap in r²SCAN is usually too narrow, but the 4f levels that are left out, above all Pr's and Tb's, can really lie inside a wide gap, and make the real one narrower still."], "caution": "Some of these results are doubtful; see the notes after them.", "values": {"host_band_gap_eV": 6.32, "stable_charges": [1, 0], "further_charges_may_be_stable": true, "transition_levels": [{"charges": "+1/0", "above_valence_band_eV": 5.3, "below_conduction_band_eV": 1.02}], "formation_energy_with_fermi_level_at_valence_band_top_eV": {"+1": -3.51, "0": 1.79, "-1": 8.79}, "formation_energy_with_fermi_level_in_mid_gap_eV": -0.35, "growth_for_these_energies": {"favours_the_defect": "most", "chemical_potentials_from_elements_at_0_K_eV": {"Zr": -1.89, "Nd": -2.66}, "in_equilibrium_with": ["solid NaF from the Materials Project", "solid ZrO₂ from the Materials Project", "solid ZrSi from the Materials Project", "solid Na₂ZrSiO₅ from the Materials Project", "solid Na₂ZrSi₂O₇ from the Materials Project"]}, "unpaired_electrons_outside_4f_shells": {"+1": 0, "0": 1}, "capture_of_a_carrier": {"charge_before": 0, "captures": "hole", "zero_phonon_line_eV": 5.3, "relaxation_energy_eV": 1.26, "mean_phonon_energy_meV": 68, "huang_rhys_factor": 18.7, "classical_barrier_to_nonradiative_capture_eV": 3.22, "emission_peak_if_radiative_eV": 4.04, "emission_width_at_300_K_eV": 0.74}}, "structure": {"cell": {"a": 11.922, "c": 5.483}, "sites": [["Na", "2a", 0, 0, 0], ["Na", "8g", 0.0887, 0.3944, 0.4849], ["Nd", "8g", 0.1171, 0.8159, 0.4788], ["Si", "8g", 0.1016, 0.2476, 0.9905], ["O", "8g", 0.0362, 0.2155, 0.7396], ["O", "8g", 0.0464, 0.184, 0.2231], ["O", "8g", 0.106, 0.3835, 0.0293], ["O", "8g", 0.2021, 0.7697, 0.0532], ["F", "2b", 0, 0, 0.5]], "relaxed_in": "r²SCAN", "starting_structure": "a calculated one from the Materials Project"}, "ground_state": {"method": "r²SCAN", "program": "our DFT code", "energy_above_hull_meV_per_atom": 0, "magnetic_order_without_4f_moments": "none"}, "notes_on_the_results": {"notes": ["At a charge of +1, it has 7 O at 2.17 to 2.50 Å and 1 F at 2.56 Å, where Nd had 7 O at 2.35 to 2.60 Å and 1 F at 2.60 Å. At a charge of 0, with one unpaired electron and 93% of the atoms' spin on one Zr, it has 7 O at 2.28 to 2.51 Å and 1 F at 2.46 Å, where Nd had 7 O at 2.35 to 2.60 Å and 1 F at 2.60 Å.", "At a charge of 0 the defect can capture a hole from the valence-band top, which frees 5.30 eV. The atoms then move, by 2.8 amu^½ Å in mass-weighted distance, and give 1.26 eV to phonons, so the emission peaks at 4.04 eV. Of that relaxation, 0.47 eV is the correction for the cell's size, mostly for the ions' polarisation beyond it. The motion and its forces are only those within the cell. By the forces that set off that motion, the phonons' mean energy is 68 meV, and so the Huang–Rhys factor is 19. That makes the band 0.69 eV wide at half its height in the cold, and 0.74 eV at 300 K. The two states' parabolas cross 3.2 eV up, which is the classical barrier to capture without light. Any error in HSE06's gap passes into these energies. Stiff modes rule the phonons' mean energy, so the Huang–Rhys factor is a lower bound. This isn't the light of a transition within Zr's own d or f shells, which wasn't calculated. The hole is taken from its band's edge, though by this method it first traps itself in this crystal, by 1.01 eV, which would lower the zero-phonon line by as much. In our tests in GaN, this method's emission peaks were 0.15 to 0.9 eV too low.", "Where Zr has a partly filled d or f shell, its levels are less sure, since r²SCAN misplaces such a shell. At a charge of −1 a state with two unpaired electrons lay lowest in PBEsol, but had some of its charge in a band. So the one that was kept, with no unpaired electrons, may be an excited state, and that charge more stable than it seems.", "F₂ and O₂ are taken as no richer than at 1000 K and 1 bar, and all else is at 0 K. With the Fermi level less than 3.51 eV above the valence-band top its energy is below zero, so it would form until it had pushed the Fermi level back."], "on_the_method": {"known_error": "Twenty donors' levels were 0.15 eV from measured ones on average, but the seven deeper than 0.1 eV were 0.4 off and the worst 1.4; formation energies were 0.5 eV off for Schottky and Frenkel pairs, nearly all in halides, and a like calculation of neutral oxygen vacancies was 0.8 eV off."}}, "run_times": {"this_property": ["Our DFT code, r²SCAN single point (30 atoms, 24 k-points): 17 s on 4 vCPUs (AMD EPYC).", "Our DFT code, HSE06 single point with band energies (30 atoms, 24 k-points, bands at 1 k-point): 2.0 min on 16 vCPUs (AMD EPYC).", "Our DFT code, r²SCAN single point with band energies (30 atoms, 81 k-points, bands at 4 k-points): 13 s on 16 vCPUs (AMD EPYC).", "Our DFT code, r²SCAN DFPT Γ-point phonons, permittivity and Born charges with their ground state (30 atoms, 24 k-points): 16 min on 16 vCPUs (AMD EPYC).", "pydefect, finite-size charge corrections, 14 runs: 2 to 3 s each on 4 vCPUs (AMD EPYC), summing to 37 s.", "Its runs, timed or not, include those on the perfect crystal, and any on an element, but not those behind its hull of competing phases."]}}